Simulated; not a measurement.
{"formula": "CaWO4", "space_group": "I4_1/a", "property": "band gap", "method": {"name": "HSE06, without phonons or spin–orbit coupling, but for the values that name the coupling", "program": "dft", "known_error": "In our tests on 35 oxides of early transition metals to which it gave over 4 eV, HSE06's gap was always wider than the measured one, mostly an edge of absorption, by 1.0 eV on average."}, "notes": ["The change that spin–orbit coupling makes to the gap is from HSE06 made self-consistent with it."], "values": {"band_gap_eV": 5.71, "gap_type": "direct", "valence_top_at": "Γ", "conduction_bottom_at": "Γ", "least_direct_gap_eV": 5.71, "band_gap_with_spin_orbit_eV": 5.67, "least_direct_gap_with_spin_orbit_eV": 5.67}, "structure": {"origin_choice": 2, "cell": {"a": 5.243, "c": 11.341}, "sites": [["Ca", "4a", 0, 0.25, 0.125], ["W", "4b", 0, 0.25, 0.625], ["O", "16f", 0.1535, 0.0087, 0.711]], "relaxed_in": "r²SCAN", "starting_structure": "a calculated one from the Materials Project"}, "ground_state": {"method": "r²SCAN", "program": "dft", "energy_above_hull_meV_per_atom": 0, "band_gap_eV": 4.6, "band_gap_with_spin_orbit_eV": 4.56, "magnetic_order": "none"}, "notes_on_the_results": {"notes": ["The remaining notes are on the crystal's structure and ground state.", "The crystal's relaxation began in space group C2/c with 12 atoms in the primitive cell, and ended within 0.03 Å of the higher symmetry of space group I4_1/a.", "An estimate puts this formula's other structure higher. It rests on a stored DFT result in the DFT code's r²SCAN+rVV10, shifted by a fit to the scale of the DFT code's r²SCAN. Only the shift depends on a structure that a learned potential relaxed."]}, "run_times": {"this_property": ["HSE06 single point with band energies (12 atoms, 32 k-points, bands at 1 k-point): 18 s on 16 vCPUs (AMD EPYC).", "HSE06 single point (12 atoms, 32 k-points): 15 s on 16 vCPUs (AMD EPYC).", "HSE06+SOC single point (12 atoms, 32 k-points): 87 s on 16 vCPUs (Intel Xeon).", "Together these used 32 vCPU-minutes."]}}